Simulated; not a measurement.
{"formula": "Ti6NiPt5", "space_group": "C2/m", "property": "Bader charges", "method": {"name": "r²SCAN, with Bader's analysis of the density", "program": "our DFT code", "known_error": "In our tests on over 100 crystals, our DFT code's and VASP's mean charges of an element differed by 0.01 e in the median, and by about 0.3 e at most, in perchlorates, where our DFT code's match a calculation with all the electrons."}, "notes": ["Sites are numbered by element in the order of the structure's list, and are given only where an element's atoms differ by 0.05 e or more.", "A Bader charge is not an oxidation state: in a salt it's usually smaller, and in an alloy it also counts how the atoms share the space.", "Our own script averages the atoms' charges, and gives any maximum of the density on a bond between two like atoms of a non-metal or metalloid to those atoms.", "Electrons between the atoms, as in an electride, count as an atom's unless the density has a maximum there.", "The values leave out spin–orbit coupling.", "The remaining notes are on the crystal's structure and ground state.", "r²SCAN can give a metal moments that are too large, or that the real one lacks, and can choose the wrong order."], "values": {"mean_charges_e": {"Ti": 1.37, "Ni": -0.72, "Pt": -1.5}, "charges_of_unlike_sites_e": {"Pt1": -1.61, "Pt2": -1.55, "Pt3": -1.4}, "mean_basin_volumes_Å3": {"Ti": 9.9, "Ni": 15.0, "Pt": 21.2}}, "structure": {"cell": {"a": 13.572, "b": 5.601, "c": 4.753, "beta": 91.57}, "sites": [["Ti", "4g", 0, 0.2456, 0], ["Ti", "8j", 0.1644, 0.2474, 0.6645], ["Ni", "2c", 0, 0, 0.5], ["Pt", "2d", 0, 0.5, 0.5], ["Pt", "4i", 0.1646, 0, 0.1716], ["Pt", "4i", 0.3332, 0, 0.8335]], "relaxed_in": "r²SCAN", "starting_structure": "a calculated one from the Alexandria database"}, "ground_state": {"method": "r²SCAN", "program": "our DFT code", "energy_above_hull_meV_per_atom": 36, "magnetic_order": "antiferromagnetic"}, "run_times": {"this_property": ["Our DFT code, r²SCAN single point with Bader charges (24 atoms, 288 k-points, spin-polarised): 3.8 min on 16 vCPUs (Intel Xeon)."]}}